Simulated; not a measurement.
{"formula": "NdFeO3", "space_group": "Pnma", "property": "relaxed structure and ground state", "method": {"name": "PBE+U (U = 3.5 eV on Fe)", "program": "our DFT code", "in_general": "The crystal is relaxed with density functional theory in our DFT code, a plane-wave PAW code, using PBE+U, with spin. That is PBE, a GGA functional, with Dudarev's U of 2.4 eV on V, 2.8 eV on Cr, 3.9 eV on Mn, 3.5 eV on Fe, 3.32 eV on Co, 6.2 eV on Ni, 4.38 eV on Mo and 6.2 eV on W. DFT starts from a learned potential's guess (PET-MAD or PET-OMat) where that lies near the starting structure, and from the starting structure too where the guess goes far. A few collinear magnetic orders are tried wherever a moment survives, and the relaxation keeps the starting symmetry unless such an order, or an order of the orbitals, lowers it. All this is at 0 K, for perfectly ordered crystals, without zero-point energy, spin–orbit coupling or long-range dispersion forces. Each U acts on the metal's d orbitals, made orthogonal to its neighbours' orbitals. The values are those that Wang et al. use (2021, Sci. Rep. 11, 15496), but we refitted V's, Cr's and Fe's to measured enthalpies, since theirs act on other orbitals and are too strong on these. With a U the d electrons can settle in several states. So where a magnetic ion's electrons have a choice of orbitals, or a magnet has little or no gap, our DFT code searches for the lowest state within the cell. Where its orbitals have less symmetry than the crystal, the atoms are free to follow.", "caveats": ["Holding 4f in the core leaves false steps in formation energy. Beyond La's own error against measurement, our sesquioxides in plain PBE are bound too weakly by 0.5 eV for each Pr, 0.3 for Nd and 0.2 for Sm or Lu, while Gd to Tm lie within 0.1.", "The steps are smaller in halides and alloys. The energy above competing phases mostly cancels these steps. A frozen 4f shell overstates the lanthanides' contraction. In our r²SCAN tests against measured cells, insulators' volumes were typically 2% too large with Pr or Nd and 1 to 2% too small with Dy to Tm, against 0.5% too large with Y, La or Lu.", "The reference energies of O₂, F₂, Cl₂ and each metal with a U, and most values of U, were fitted to measured formation enthalpies, which may have included this crystal's.", "Our PAW files hold the 4f electrons of Nd in the core, as those of a trivalent ion, so its 4f moments and levels are left out unless a method treats that shell by name."]}, "notes": ["Nd is calculated as trivalent, with its 4f electrons held in the core, so their moment and levels are left out. Its PAW file is pslibrary's, regenerated by Quantum ESPRESSO 7.5's atomic code with an added f projector that was set by agreement with VASP."], "values": {"volume_Å3_per_atom": 12.27, "density_g_per_cm3": 6.72, "formation_energy_eV_per_atom": -2.708, "band_gap_eV": 2.1, "least_direct_gap_eV": 2.1, "magnetic_order_without_4f_moments": "antiferromagnetic", "net_spin_moment_without_4f_moments_μB_per_formula_unit": 0.0, "largest_atomic_spin_moment_without_4f_moments_μB": 3.83}, "structure": {"cell": {"a": 5.696, "b": 7.847, "c": 5.489}, "sites": [["Nd", "4c", 0.0569, 0.25, 0.4855], ["Fe", "4a", 0, 0, 0], ["O", "4c", 0.4724, 0.25, 0.5926], ["O", "8d", 0.2043, 0.5492, 0.7043]], "relaxed_in": "PBE+U (U = 3.5 eV on Fe)", "starting_structure": "a measured one from the Crystallography Open Database", "before_relaxation": {"space_group": "Pnma", "cell": {"a": 5.589, "b": 7.762, "c": 5.449}, "sites": [["Nd", "4c", 0.0491, 0.25, 0.4891], ["Fe", "4a", 0, 0, 0], ["O", "4c", 0.476, 0.25, 0.5866], ["O", "8d", 0.2051, 0.5459, 0.7045]]}}, "measured": ["Measured at 293 K: a = 5.589 Å, b = 7.762 Å and c = 5.449 Å (Streltsov and Ishizawa, Acta Crystallographica B, 1999; COD 2003124). The relaxed volume is 3.8% larger. In the measured cell, the relaxed fractional coordinates put every atom within 0.05 Å of its measured place."], "notes_on_the_results": {"notes": ["Relaxed NdFeO₃: space group Pnma, 20 atoms in the primitive cell, 12.27 Å³ per atom, 6.72 g/cm³", "Neighbours: Nd has 8 O at 2.37 to 2.77 Å [1 more O at 3.21 Å]. Fe has 6 O (4 at 2.03 and 2 at 2.06 Å) [FeO₆ octahedron]. O1 has 2 Fe at 2.03 Å (150° apart) and 2 Nd at 2.37 and 2.44 Å. O2 has 2 Fe at 2.03 and 2.06 Å (150° apart) and 3 Nd (1 at 2.40, 1 at 2.59 and 1 at 2.77 Å). The shortest Nd–Fe distance is 3.20 Å, Nd–Nd 3.85 Å and Fe–Fe 3.92 Å.", "Formation energy: −2.708 eV per atom, from double hcp Nd (space group P6_3/mmc), Fe's fitted energy and O₂'s fitted energy.", "Holding 4f in the core leaves false steps in formation energy. Beyond La's own error against measurement, our sesquioxides in plain PBE are bound too weakly by 0.5 eV for each Pr, 0.3 for Nd and 0.2 for Sm or Lu, while Gd to Tm lie within 0.1. The steps are smaller in halides and alloys. The energy above competing phases mostly cancels these steps. A frozen 4f shell overstates the lanthanides' contraction. In our r²SCAN tests against measured cells, insulators' volumes were typically 2% too large with Pr or Nd and 1 to 2% too small with Dy to Tm, against 0.5% too large with Y, La or Lu.", "Magnetism: antiferromagnetic, with no net moment. Spins are opposed in all of the Fe–Fe pairs at 3.92 Å and in all at 3.95 Å. The spins form alternating (110) layers, 2.3 Å apart. The pairs that O bridges at over 140° are Fe–O–Fe at 3.92 Å (150°) and 3.95 Å (150°), all opposed. The moments within atomic spheres, whose radii are about 0.4 of each atom's shortest bond and so grow with it, are Fe ±3.83 μB. Nd's 4f moment is left out, since its 4f electrons are held in the core.", "This is the lowest state found from 18 collinear starts. On the structure relaxed from parallel spins, rougher runs with fewer k-points give the states these energies in meV per Fe, by the share of Fe–Fe pairs that are opposed: this order (all at 3.94 Å, all at 3.97 Å and none at 5.50 Å), −249; half at 3.94 Å, all at 3.97 Å and none at 5.50 Å, −215; none at 3.94 Å, all at 3.97 Å and none at 5.50 Å, −178; all at 3.94 Å, half at 3.97 Å and none at 5.50 Å, −177; parallel, 0. With each relaxed and with the full k-points, this state lies 257 meV per Fe below parallel spins. The list leaves out further states, from −176 up.", "Occupations of the d shells' natural orbitals, out of 1 for each spin, with U = 3.5 eV on Fe: Fe, majority 1.00 × 3, 0.99, 0.98 and minority 0.31, 0.30, 0.11, 0.10 × 2.", "Band gap (PBE+U): 2.10 eV, direct, at the zone-boundary point k = (0, 0.5, 0.5). Here k is in the reciprocal axes of the conventional cell."]}, "run_times": {"this_calculation": ["The learned potential PET-OMat, first guess at the structure, which DFT may not use (20 atoms): 13 s on 4 vCPUs (AMD EPYC).", "Our DFT code, PBE+U single point, 20 runs: from 14 s (20 atoms, 72 k-points, spin-polarised, light settings) to 82 s (20 atoms, 150 k-points, spin-polarised) on 4 vCPUs (AMD EPYC), summing to 12 min.", "Our DFT code, PBE+U single point, 11 runs (spin-polarised): from 13 s to 29 s (both of those: 40 atoms, 32 k-points, light settings) on 16 vCPUs, summing to 3.8 min.", "Our DFT code, PBE+U search for the lowest filling of the orbitals, 2 runs (20 atoms, 18 k-points, spin-polarised, light settings): 16 to 41 s each on 4 vCPUs (AMD EPYC).", "Our DFT code, PBE+U relaxation, 4 runs (20 atoms, spin-polarised): from 36 s (72 k-points, 2 steps) to 3.9 min (180 k-points, 14 steps) on 16 vCPUs, summing to 6.0 min.", "Our DFT code, PBE+U single point with band energies, 3 runs (20 atoms, 150 k-points, spin-polarised): from 15 s (bands at 38 k-points) to 29 s (bands at 94 k-points) on 16 vCPUs, summing to 66 s.", "Together these used 3.8 vCPU-hours."]}}